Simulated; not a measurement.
{"series": "exchange with a surface group, as the reaction changes (crystal: InP; face: (110); cover of the other sites: none; other atom's group: H; at a surface In atom)", "what_changes": "the reaction", "about": "These values are gathered from the members' own records, and the series may have further members that aren't given here. A pair of members is compared in the methods that have both. The methods disagree on it if two put it in opposite orders, each by more than any stated margin, and it's otherwise too close to tell if one is within that margin. Signs are counted likewise. A percentage is null where the mean size is within the margin. Agreement between methods doesn't show that they're right.", "quantities": [{"quantity": "the barrier from the lowest earlier minimum on the surface to the saddle, in eV", "methods_and_checks": ["Plane-wave PAW DFT on slabs in the DFT code, with no zero-point terms. A learned potential proposed the structures, r²SCAN+rVV10 converged them, and any other method is a single point on those. This sort of step hasn't been checked against measurements. Where 17 of our saddles' energies from the gas were set against experiments, mostly for small molecules on silicon and metals, r²SCAN+rVV10 was off by 0.38 eV on average (70% of their mean size), and too low in 16. On the same structures the error was 0.30 eV (55%) in rev-vdW-DF2, 0.28 eV (51%) in RPBE. RPBE has no dispersion term, so can put a state that dispersion binds, as it does a large adsorbed molecule, far too high. The methods' agreement is therefore also counted without it."], "members": [{"member": "AsH₂C(CH₃)₃(g) + CH₃* → AsHC(CH₃)₃* + CH₄(g)", "r²SCAN+rVV10": 1.03, "HSE06-D3(BJ)": 1.12, "rev-vdW-DF2": 1.01, "RPBE": 1.07, "ωB97M-V": 1.31}, {"member": "AsH₂C(CH₃)₃(g) + Cl* → AsHC(CH₃)₃* + HCl(g)", "note": "The path rises with no saddle."}, {"member": "AsH₃(g) + CH₃* → AsH₂* + CH₄(g)", "r²SCAN+rVV10": 0.86, "HSE06-D3(BJ)": 0.92, "rev-vdW-DF2": 0.87, "RPBE": 0.97, "ωB97M-V": 1.12}, {"member": "AsH₃(g) + Cl* → AsH₂* + HCl(g)", "note": "Its own record lists a doubt. It counts from the gas bound at another site. In its lowest product the fragment is on a neighbouring In atom, and the group's own site is bare, so the reaction energy includes any difference between those sites. Its saddle is very loose, or another motion's.", "r²SCAN+rVV10": 1.24, "HSE06-D3(BJ)": 1.26, "rev-vdW-DF2": 1.09, "RPBE": 0.98, "ωB97M-V": 1.28}, {"member": "H₂(g) + CH₃* → H* + CH₄(g)", "r²SCAN+rVV10": 1.21, "HSE06-D3(BJ)": 1.31, "rev-vdW-DF2": 1.24, "RPBE": 1.36, "ωB97M-V": 1.54}, {"member": "H₂(g) + Cl* → H* + HCl(g)", "note": "Only a part of the step has a saddle."}], "agreement": {"margin": 0.03, "all methods but RPBE": {"on_each_member's_sign": {"agree": 4, "disagree": 0}, "on_each_pair's_order": {"agree": 4, "disagree": 0, "too_close_to_tell": 2}}, "all methods": {"on_each_member's_sign": {"agree": 4, "disagree": 0}, "on_each_pair's_order": {"agree": 3, "disagree": 1, "too_close_to_tell": 2}}, "HSE06-D3(BJ) against r²SCAN+rVV10": {"on_each_member's_sign": {"agree": 4, "disagree": 0}, "on_each_pair's_order": {"agree": 5, "disagree": 0, "too_close_to_tell": 1}, "mean_difference": 0.0675, "mean_absolute_difference_as_percent_of_the_mean_size": 6.2, "mean_absolute_difference_in_changes_between_members_as_percent_of_their_mean_size": 20.5}, "rev-vdW-DF2 against r²SCAN+rVV10": {"on_each_member's_sign": {"agree": 4, "disagree": 0}, "on_each_pair's_order": {"agree": 5, "disagree": 0, "too_close_to_tell": 1}, "mean_difference": -0.0325, "mean_absolute_difference_as_percent_of_the_mean_size": 4.8, "mean_absolute_difference_in_changes_between_members_as_percent_of_their_mean_size": 43.2}, "ωB97M-V against r²SCAN+rVV10": {"on_each_member's_sign": {"agree": 4, "disagree": 0}, "on_each_pair's_order": {"agree": 4, "disagree": 0, "too_close_to_tell": 2}, "mean_difference": 0.228, "mean_absolute_difference_as_percent_of_the_mean_size": 21.0, "mean_absolute_difference_in_changes_between_members_as_percent_of_their_mean_size": 67.4}, "RPBE against r²SCAN+rVV10": {"on_each_member's_sign": {"agree": 4, "disagree": 0}, "on_each_pair's_order": {"agree": 3, "disagree": 1, "too_close_to_tell": 2}, "mean_difference": 0.01, "mean_absolute_difference_as_percent_of_the_mean_size": 12.9, "mean_absolute_difference_in_changes_between_members_as_percent_of_their_mean_size": 98.5}}}, {"quantity": "the largest rise on the whole way from the reactants to the products, any desorption included, in eV", "methods_and_checks": ["Plane-wave PAW DFT on slabs in the DFT code, with no zero-point terms. A learned potential proposed the structures, r²SCAN+rVV10 converged them, and any other method is a single point on those. This sort of step hasn't been checked against measurements. Where 17 of our saddles' energies from the gas were set against experiments, mostly for small molecules on silicon and metals, r²SCAN+rVV10 was off by 0.38 eV on average (70% of their mean size), and too low in 16. On the same structures the error was 0.30 eV (55%) in rev-vdW-DF2, 0.28 eV (51%) in RPBE. RPBE has no dispersion term, so can put a state that dispersion binds, as it does a large adsorbed molecule, far too high. The methods' agreement is therefore also counted without it."], "members": [{"member": "AsH₂C(CH₃)₃(g) + CH₃* → AsHC(CH₃)₃* + CH₄(g)", "r²SCAN+rVV10": 1.03, "HSE06-D3(BJ)": 1.12, "rev-vdW-DF2": 1.01, "RPBE": 1.07, "ωB97M-V": 1.31}, {"member": "AsH₂C(CH₃)₃(g) + Cl* → AsHC(CH₃)₃* + HCl(g)", "note": "No saddle was found.", "r²SCAN+rVV10": 1.71, "HSE06-D3(BJ)": 1.77, "rev-vdW-DF2": 1.47, "RPBE": 1.06, "ωB97M-V": 1.75}, {"member": "AsH₃(g) + CH₃* → AsH₂* + CH₄(g)", "r²SCAN+rVV10": 0.86, "HSE06-D3(BJ)": 0.92, "rev-vdW-DF2": 0.87, "RPBE": 0.97, "ωB97M-V": 1.12}, {"member": "AsH₃(g) + Cl* → AsH₂* + HCl(g)", "note": "Its own record lists a doubt. It counts from the gas bound at another site. In its lowest product the fragment is on a neighbouring In atom, and the group's own site is bare, so the reaction energy includes any difference between those sites.", "r²SCAN+rVV10": 1.65, "HSE06-D3(BJ)": 1.69, "rev-vdW-DF2": 1.41, "RPBE": 1.01, "ωB97M-V": 1.71}, {"member": "H₂(g) + CH₃* → H* + CH₄(g)", "r²SCAN+rVV10": 1.21, "HSE06-D3(BJ)": 1.31, "rev-vdW-DF2": 1.24, "RPBE": 1.42, "ωB97M-V": 1.54}, {"member": "H₂(g) + Cl* → H* + HCl(g)", "r²SCAN+rVV10": 1.38, "HSE06-D3(BJ)": 1.38, "rev-vdW-DF2": 1.29, "RPBE": 0.99, "ωB97M-V": 1.36}], "agreement": {"margin": 0.03, "all methods but RPBE": {"on_each_member's_sign": {"agree": 6, "disagree": 0}, "on_each_pair's_order": {"agree": 14, "disagree": 1}}, "all methods": {"on_each_member's_sign": {"agree": 6, "disagree": 0}, "on_each_pair's_order": {"agree": 7, "disagree": 5, "too_close_to_tell": 3}}, "HSE06-D3(BJ) against r²SCAN+rVV10": {"on_each_member's_sign": {"agree": 6, "disagree": 0}, "on_each_pair's_order": {"agree": 15, "disagree": 0}, "mean_difference": 0.0583, "mean_absolute_difference_as_percent_of_the_mean_size": 4.5, "mean_absolute_difference_in_changes_between_members_as_percent_of_their_mean_size": 10.4}, "rev-vdW-DF2 against r²SCAN+rVV10": {"on_each_member's_sign": {"agree": 6, "disagree": 0}, "on_each_pair's_order": {"agree": 15, "disagree": 0}, "mean_difference": -0.0917, "mean_absolute_difference_as_percent_of_the_mean_size": 8.0, "mean_absolute_difference_in_changes_between_members_as_percent_of_their_mean_size": 34.6}, "ωB97M-V against r²SCAN+rVV10": {"on_each_member's_sign": {"agree": 6, "disagree": 0}, "on_each_pair's_order": {"agree": 14, "disagree": 1}, "mean_difference": 0.158, "mean_absolute_difference_as_percent_of_the_mean_size": 12.6, "mean_absolute_difference_in_changes_between_members_as_percent_of_their_mean_size": 42.5}, "RPBE against r²SCAN+rVV10": {"on_each_member's_sign": {"agree": 6, "disagree": 0}, "on_each_pair's_order": {"agree": 7, "disagree": 5, "too_close_to_tell": 3}, "mean_difference": -0.22, "mean_absolute_difference_as_percent_of_the_mean_size": 26.0, "mean_absolute_difference_in_changes_between_members_as_percent_of_their_mean_size": 111.1}}}, {"quantity": "the saddle's energy from the gas, in eV", "methods_and_checks": ["Plane-wave PAW DFT on slabs in the DFT code, with no zero-point terms. A learned potential proposed the structures, r²SCAN+rVV10 converged them, and any other method is a single point on those. This sort of step hasn't been checked against measurements. Where 17 of our saddles' energies from the gas were set against experiments, mostly for small molecules on silicon and metals, r²SCAN+rVV10 was off by 0.38 eV on average (70% of their mean size), and too low in 16. On the same structures the error was 0.30 eV (55%) in rev-vdW-DF2, 0.28 eV (51%) in RPBE. RPBE has no dispersion term, so can put a state that dispersion binds, as it does a large adsorbed molecule, far too high. The methods' agreement is therefore also counted without it."], "members": [{"member": "AsH₂C(CH₃)₃(g) + CH₃* → AsHC(CH₃)₃* + CH₄(g)", "r²SCAN+rVV10": -0.05, "HSE06-D3(BJ)": -0.2, "rev-vdW-DF2": 0.11, "RPBE": 0.97, "ωB97M-V": 0.16}, {"member": "AsH₂C(CH₃)₃(g) + Cl* → AsHC(CH₃)₃* + HCl(g)", "note": "The path rises with no saddle."}, {"member": "AsH₃(g) + CH₃* → AsH₂* + CH₄(g)", "r²SCAN+rVV10": 0.16, "HSE06-D3(BJ)": 0.05, "rev-vdW-DF2": 0.31, "RPBE": 0.9, "ωB97M-V": 0.38}, {"member": "AsH₃(g) + Cl* → AsH₂* + HCl(g)", "note": "Its own record lists a doubt. In its lowest product the fragment is on a neighbouring In atom, and the group's own site is bare, so the reaction energy includes any difference between those sites. Its saddle is very loose, or another motion's.", "r²SCAN+rVV10": 0.37, "HSE06-D3(BJ)": 0.22, "rev-vdW-DF2": 0.38, "RPBE": 0.76, "ωB97M-V": 0.39}, {"member": "H₂(g) + CH₃* → H* + CH₄(g)", "r²SCAN+rVV10": 1.11, "HSE06-D3(BJ)": 1.18, "rev-vdW-DF2": 1.16, "RPBE": 1.42, "ωB97M-V": 1.41}, {"member": "H₂(g) + Cl* → H* + HCl(g)", "note": "Only a part of the step has a saddle."}], "agreement": {"margin": 0.03, "all methods but RPBE": {"on_each_member's_sign": {"agree": 3, "disagree": 1}, "on_each_pair's_order": {"agree": 5, "disagree": 0, "too_close_to_tell": 1}}, "all methods": {"on_each_member's_sign": {"agree": 3, "disagree": 1}, "on_each_pair's_order": {"agree": 3, "disagree": 3}}, "HSE06-D3(BJ) against r²SCAN+rVV10": {"on_each_member's_sign": {"agree": 4, "disagree": 0}, "on_each_pair's_order": {"agree": 6, "disagree": 0}, "mean_difference": -0.085, "mean_absolute_difference_as_percent_of_the_mean_size": 28.4, "mean_absolute_difference_in_changes_between_members_as_percent_of_their_mean_size": 19.0}, "rev-vdW-DF2 against r²SCAN+rVV10": {"on_each_member's_sign": {"agree": 3, "disagree": 1}, "on_each_pair's_order": {"agree": 6, "disagree": 0}, "mean_difference": 0.0925, "mean_absolute_difference_as_percent_of_the_mean_size": 21.9, "mean_absolute_difference_in_changes_between_members_as_percent_of_their_mean_size": 14.9}, "ωB97M-V against r²SCAN+rVV10": {"on_each_member's_sign": {"agree": 3, "disagree": 1}, "on_each_pair's_order": {"agree": 5, "disagree": 0, "too_close_to_tell": 1}, "mean_difference": 0.187, "mean_absolute_difference_as_percent_of_the_mean_size": 44.4, "mean_absolute_difference_in_changes_between_members_as_percent_of_their_mean_size": 23.0}, "RPBE against r²SCAN+rVV10": {"on_each_member's_sign": {"agree": 3, "disagree": 1}, "on_each_pair's_order": {"agree": 3, "disagree": 3}, "mean_difference": 0.615, "mean_absolute_difference_as_percent_of_the_mean_size": 145.6, "mean_absolute_difference_in_changes_between_members_as_percent_of_their_mean_size": 67.2}}}, {"quantity": "the adsorption energy, in eV", "methods_and_checks": ["Plane-wave PAW DFT on slabs in the DFT code, with no zero-point terms. A learned potential proposed the structures, r²SCAN+rVV10 converged them, and any other method is a single point on those. This sort of step hasn't been checked against measurements. Where 17 of our saddles' energies from the gas were set against experiments, mostly for small molecules on silicon and metals, r²SCAN+rVV10 was off by 0.38 eV on average (70% of their mean size), and too low in 16. On the same structures the error was 0.30 eV (55%) in rev-vdW-DF2, 0.28 eV (51%) in RPBE. RPBE has no dispersion term, so can put a state that dispersion binds, as it does a large adsorbed molecule, far too high. The methods' agreement is therefore also counted without it."], "members": [{"member": "AsH₂C(CH₃)₃(g) + CH₃* → AsHC(CH₃)₃* + CH₄(g)", "r²SCAN+rVV10": -1.08, "HSE06-D3(BJ)": -1.32, "rev-vdW-DF2": -0.9, "RPBE": -0.1, "ωB97M-V": -1.15}, {"member": "AsH₂C(CH₃)₃(g) + Cl* → AsHC(CH₃)₃* + HCl(g)", "r²SCAN+rVV10": -1.23, "HSE06-D3(BJ)": -1.47, "rev-vdW-DF2": -1.05, "RPBE": -0.29, "ωB97M-V": -1.3}, {"member": "AsH₃(g) + CH₃* → AsH₂* + CH₄(g)", "r²SCAN+rVV10": -0.7, "HSE06-D3(BJ)": -0.87, "rev-vdW-DF2": -0.56, "RPBE": -0.07, "ωB97M-V": -0.74}, {"member": "AsH₃(g) + Cl* → AsH₂* + HCl(g)", "note": "Its own record lists a doubt. In its lowest product the fragment is on a neighbouring In atom, and the group's own site is bare, so the reaction energy includes any difference between those sites.", "r²SCAN+rVV10": -0.87, "HSE06-D3(BJ)": -1.04, "rev-vdW-DF2": -0.71, "RPBE": -0.23, "ωB97M-V": -0.89}, {"member": "H₂(g) + CH₃* → H* + CH₄(g)", "r²SCAN+rVV10": -0.1, "HSE06-D3(BJ)": -0.13, "rev-vdW-DF2": -0.07, "RPBE": 0.06, "ωB97M-V": -0.13}, {"member": "H₂(g) + Cl* → H* + HCl(g)", "note": "In its adsorbed state a bond of the surface's own has already changed.", "r²SCAN+rVV10": -0.14, "HSE06-D3(BJ)": -0.16, "rev-vdW-DF2": -0.1, "RPBE": 0.03, "ωB97M-V": -0.17}], "agreement": {"margin": 0.03, "all methods but RPBE": {"on_each_member's_sign": {"agree": 6, "disagree": 0}, "on_each_pair's_order": {"agree": 14, "disagree": 0, "too_close_to_tell": 1}}, "all methods": {"on_each_member's_sign": {"agree": 4, "disagree": 1, "too_close_to_tell": 1}, "on_each_pair's_order": {"agree": 12, "disagree": 1, "too_close_to_tell": 2}}, "HSE06-D3(BJ) against r²SCAN+rVV10": {"on_each_member's_sign": {"agree": 6, "disagree": 0}, "on_each_pair's_order": {"agree": 14, "disagree": 0, "too_close_to_tell": 1}, "mean_difference": -0.145, "mean_absolute_difference_as_percent_of_the_mean_size": 21.1, "mean_absolute_difference_in_changes_between_members_as_percent_of_their_mean_size": 20.0}, "rev-vdW-DF2 against r²SCAN+rVV10": {"on_each_member's_sign": {"agree": 6, "disagree": 0}, "on_each_pair's_order": {"agree": 14, "disagree": 0, "too_close_to_tell": 1}, "mean_difference": 0.122, "mean_absolute_difference_as_percent_of_the_mean_size": 17.7, "mean_absolute_difference_in_changes_between_members_as_percent_of_their_mean_size": 13.8}, "ωB97M-V against r²SCAN+rVV10": {"on_each_member's_sign": {"agree": 6, "disagree": 0}, "on_each_pair's_order": {"agree": 15, "disagree": 0}, "mean_difference": -0.0433, "mean_absolute_difference_as_percent_of_the_mean_size": 6.3, "mean_absolute_difference_in_changes_between_members_as_percent_of_their_mean_size": 4.4}, "RPBE against r²SCAN+rVV10": {"on_each_member's_sign": {"agree": 4, "disagree": 1, "too_close_to_tell": 1}, "on_each_pair's_order": {"agree": 12, "disagree": 1, "too_close_to_tell": 2}, "mean_difference": 0.587, "mean_absolute_difference_as_percent_of_the_mean_size": 85.4, "mean_absolute_difference_in_changes_between_members_as_percent_of_their_mean_size": 74.3}}}, {"quantity": "the reaction energy, in eV", "methods_and_checks": ["Plane-wave PAW DFT on slabs in the DFT code, with no zero-point terms. A learned potential proposed the structures, r²SCAN+rVV10 converged them, and any other method is a single point on those. This sort of step hasn't been checked against measurements. Where 17 of our saddles' energies from the gas were set against experiments, mostly for small molecules on silicon and metals, r²SCAN+rVV10 was off by 0.38 eV on average (70% of their mean size), and too low in 16. On the same structures the error was 0.30 eV (55%) in rev-vdW-DF2, 0.28 eV (51%) in RPBE. RPBE has no dispersion term, so can put a state that dispersion binds, as it does a large adsorbed molecule, far too high. The methods' agreement is therefore also counted without it."], "members": [{"member": "AsH₂C(CH₃)₃(g) + CH₃* → AsHC(CH₃)₃* + CH₄(g)", "r²SCAN+rVV10": -1.21, "HSE06-D3(BJ)": -1.37, "rev-vdW-DF2": -1.19, "RPBE": -0.81, "ωB97M-V": -1.2}, {"member": "AsH₂C(CH₃)₃(g) + Cl* → AsHC(CH₃)₃* + HCl(g)", "r²SCAN+rVV10": 0.48, "HSE06-D3(BJ)": 0.3, "rev-vdW-DF2": 0.42, "RPBE": 0.78, "ωB97M-V": 0.46}, {"member": "AsH₃(g) + CH₃* → AsH₂* + CH₄(g)", "r²SCAN+rVV10": -1.12, "HSE06-D3(BJ)": -1.23, "rev-vdW-DF2": -1.09, "RPBE": -1.01, "ωB97M-V": -1.08}, {"member": "AsH₃(g) + Cl* → AsH₂* + HCl(g)", "note": "Its own record lists a doubt. In its lowest product the fragment is on a neighbouring In atom, and the group's own site is bare, so the reaction energy includes any difference between those sites.", "r²SCAN+rVV10": 0.49, "HSE06-D3(BJ)": 0.35, "rev-vdW-DF2": 0.42, "RPBE": 0.48, "ωB97M-V": 0.48}, {"member": "H₂(g) + CH₃* → H* + CH₄(g)", "r²SCAN+rVV10": -0.37, "HSE06-D3(BJ)": -0.37, "rev-vdW-DF2": -0.33, "RPBE": -0.51, "ωB97M-V": -0.39}, {"member": "H₂(g) + Cl* → H* + HCl(g)", "r²SCAN+rVV10": 1.25, "HSE06-D3(BJ)": 1.22, "rev-vdW-DF2": 1.19, "RPBE": 0.99, "ωB97M-V": 1.19}], "agreement": {"margin": 0.03, "all methods but RPBE": {"on_each_member's_sign": {"agree": 6, "disagree": 0}, "on_each_pair's_order": {"agree": 14, "disagree": 0, "too_close_to_tell": 1}}, "all methods": {"on_each_member's_sign": {"agree": 6, "disagree": 0}, "on_each_pair's_order": {"agree": 13, "disagree": 2}}, "HSE06-D3(BJ) against r²SCAN+rVV10": {"on_each_member's_sign": {"agree": 6, "disagree": 0}, "on_each_pair's_order": {"agree": 14, "disagree": 0, "too_close_to_tell": 1}, "mean_difference": -0.103, "mean_absolute_difference_as_percent_of_the_mean_size": 12.6, "mean_absolute_difference_in_changes_between_members_as_percent_of_their_mean_size": 7.3}, "rev-vdW-DF2 against r²SCAN+rVV10": {"on_each_member's_sign": {"agree": 6, "disagree": 0}, "on_each_pair's_order": {"agree": 14, "disagree": 0, "too_close_to_tell": 1}, "mean_difference": -0.0167, "mean_absolute_difference_as_percent_of_the_mean_size": 5.7, "mean_absolute_difference_in_changes_between_members_as_percent_of_their_mean_size": 5.0}, "ωB97M-V against r²SCAN+rVV10": {"on_each_member's_sign": {"agree": 6, "disagree": 0}, "on_each_pair's_order": {"agree": 14, "disagree": 0, "too_close_to_tell": 1}, "mean_difference": -0.01, "mean_absolute_difference_as_percent_of_the_mean_size": 3.3, "mean_absolute_difference_in_changes_between_members_as_percent_of_their_mean_size": 3.3}, "RPBE against r²SCAN+rVV10": {"on_each_member's_sign": {"agree": 6, "disagree": 0}, "on_each_pair's_order": {"agree": 13, "disagree": 1, "too_close_to_tell": 1}, "mean_difference": 0.0667, "mean_absolute_difference_as_percent_of_the_mean_size": 24.8, "mean_absolute_difference_in_changes_between_members_as_percent_of_their_mean_size": 26.4}}}]}